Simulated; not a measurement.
{"formula": "CuPt2S4", "space_group": "P2/m", "property": "lattice thermal conductivity", "of": {"temperature_K": 300}, "method": {"name": "the phonons' Boltzmann equation with three-phonon, four-phonon and isotope scattering, and wave-like tunnelling between branches, on forces from r²SCAN", "program": "The DFT code, phono3py 4.13 and FourPhonon 1.3, with our own scripts for the force constants", "known_error": "In our test of r²SCAN near 300 K on 44 crystals that are bonded in three dimensions, it lay typically 13% above single crystals' measured values and 50% above polycrystals', and one in ten was off by a factor of 2."}, "notes": ["The crystal is taken as perfectly ordered, and any mixing of its elements on one kind of site, as in a solid solution, would usually lower the conductivity, and greatly if their masses differ widely.", "The conductivity is a mean over directions, for the perfect lattice as it is at 0 K, whether or not that survives to this temperature.", "The force constants were fitted to the forces in 100 randomly displaced supercells, with Born charges found by perturbation theory with r²SCAN.", "The strongest bonds set the cubic forces' share, which says little of a loosely held atom.", "The carriers' medians are weighted by the heat that each mode carries, and that of the free path needn't be the product of the other two. These medians follow whichever modes still carry the heat, so more scattering can raise them.", "Branches are counted from the lowest at each wavevector.", "The phonons' mesh has 567 wavevectors, and a listed mode's share of the heat is that of all its equivalent wavevectors together. The modes nearest Γ also stand for the longer waves that the mesh misses, so their shares, and those of the lowest frequencies, depend on the mesh.", "Tunnelling between branches is in the conductivity, and is left out of the shares of the heat and of the medians.", "The grains' walls are taken to scatter every phonon. The values by axis within one grain have the bulk crystal's tunnelling.", "An element's sites are numbered in the order in which the structure lists them.", "Wavevectors q are in the reciprocal axes of the conventional cell.", "The values leave out spin–orbit coupling.", "The remaining notes are on the crystal's structure and ground state.", "r²SCAN puts Cu's and Ag's filled d levels too high, so such a compound's gap is typically 0.6 to 1.1 eV too narrow, and can close."], "structure": {"cell": {"a": 6.23, "b": 6.931, "c": 6.417, "beta": 115.22}, "sites": [["Cu", "2m", 0.1612, 0, 0.3577], ["Pt", "1b", 0, 0.5, 0], ["Pt", "1h", 0.5, 0.5, 0.5], ["Pt", "2j", 0.5, 0.2484, 0], ["S", "2m", 0.2468, 0, 0.755], ["S", "2n", 0.2366, 0.5, 0.783], ["S", "4o", 0.2834, 0.2676, 0.2308]], "relaxed_in": "r²SCAN", "starting_structure": "a calculated one from the Materials Project"}, "values": {"conductivity_W_per_m_K": 10, "conductivity_by_axis_W_per_m_K": {"a": 11, "b": 11, "c": 8.1}, "principal_conductivities_W_per_m_K": [8.1, 11, 12], "isotopically_pure_conductivity_W_per_m_K": 10, "conductivity_in_100_nm_grains_W_per_m_K": 4.9, "conductivity_by_axis_within_one_100_nm_grain_W_per_m_K": {"a": 5.2, "b": 5.0, "c": 3.9}, "frequency_below_which_heat_is_carried_in_100_nm_grains_cm-1": {"50%": 60, "90%": 125}, "percent_of_heat_by_the_lowest_three_branches_in_100_nm_grains": 65, "lattice_thermal_diffusivity_mm2_per_s": 5.0, "isochoric_heat_capacity_MJ_per_m3_K": 2.05, "heat_carriers": {"median_free_path_nm": 120, "median_speed_km_per_s": 2.4, "median_lifetime_ps": 45, "percent_of_heat_capacity_that_carries_half_the_heat": 0.89}, "frequency_below_which_heat_is_carried_cm-1": {"50%": 45, "90%": 99}, "percent_of_heat_by_frequency_cm-1": {"0 to 20": 12, "20 to 40": 29, "40 to 60": 29, "60 to 80": 12, "80 to 100": 8, "100 to 120": 4, "120 to 140": 2, "over 140": 4}, "percent_of_heat_by_branch": {"1": 29, "2": 36, "3": 16, "4": 3, "5": 3, "6": 2, "7 to 42": 10}, "modes_that_carry_the_most_heat": [{"branch": 2, "at": "q = (1/9, 1/7, −1/9)", "equivalent_wavevectors": 4, "frequency_cm-1": 26, "speed_km_per_s": 2.7, "lifetime_ps": 180, "percent_of_heat": 2.3}, {"branch": 2, "at": "q = (1/9, 0, 0)", "equivalent_wavevectors": 2, "frequency_cm-1": 17, "speed_km_per_s": 2.6, "lifetime_ps": 320, "percent_of_heat": 2.2}, {"branch": 2, "at": "q = (1/9, 1/7, 0)", "equivalent_wavevectors": 4, "frequency_cm-1": 25, "speed_km_per_s": 2.7, "lifetime_ps": 160, "percent_of_heat": 2.0}, {"branch": 2, "at": "q = (0, 1/7, 0)", "equivalent_wavevectors": 2, "frequency_cm-1": 18, "speed_km_per_s": 2.6, "lifetime_ps": 240, "percent_of_heat": 1.9}, {"branch": 3, "at": "q = (1/9, 1/7, 0)", "equivalent_wavevectors": 4, "frequency_cm-1": 44, "speed_km_per_s": 4.4, "lifetime_ps": 53, "percent_of_heat": 1.9}, {"branch": 2, "at": "q = (0, 1/7, 1/9)", "equivalent_wavevectors": 4, "frequency_cm-1": 24, "speed_km_per_s": 2.6, "lifetime_ps": 150, "percent_of_heat": 1.8}, {"branch": 1, "at": "q = (1/9, 0, 0)", "equivalent_wavevectors": 2, "frequency_cm-1": 16, "speed_km_per_s": 2.5, "lifetime_ps": 280, "percent_of_heat": 1.7}, {"branch": 1, "at": "q = (1/9, 1/7, 0)", "equivalent_wavevectors": 4, "frequency_cm-1": 23, "speed_km_per_s": 2.5, "lifetime_ps": 140, "percent_of_heat": 1.6}], "heat_capacity_weighted_anharmonic_linewidth_percent_of_frequency": 1.1, "cubic_forces_at_classical_thermal_displacements_percent_of_harmonic": 14, "four_phonon_percent_of_heat_carrying_phonons_scattering": 11, "tunnelling_percent_of_conductivity": 1}, "ground_state": {"method": "r²SCAN", "program": "dft", "energy_above_hull_meV_per_atom": 0, "magnetic_order": "none"}, "notes_on_the_results": {"notes": ["The direction of the lowest principal value lies 1° from c.", "The conductivity would be 16% higher without four-phonon scattering, and unchanged in the relaxation-time approximation.", "Our own correction for the longest sound waves, which phono3py's mesh samples poorly, gives 13% of the conductivity.", "Tunnelling isn't calculated again for the mean values without four-phonon scattering, with one isotope of each element and in grains, but is held at 0.15 W/(m K).", "By the fitted force constants, the lowest optical mode at Γ is 75 cm⁻¹, with 96% of its kinetic energy on Cu; and the lowest mode of the waves that double the cell, at q = (0, 0, 1/2), is 45 cm⁻¹, moving the atoms mostly along a, with 69% of its kinetic energy on Pt (44% on Pt3 and 25% on Pt1) and 23% on S (12% on S3).", "A separate calculation of its harmonic spectrum, by frozen waves, found no imaginary mode at its own wavevectors."]}, "run_times": {"this_property": ["Drawing of randomly displaced supercells: 2 s on 4 vCPUs (AMD EPYC).", "r²SCAN single point, 11 runs: from 3 s (56 atoms, 24 k-points) to 4 s (70 atoms, 24 k-points) on one H100 GPU, summing to 41 s.", "r²SCAN single point, 33 runs: from 16 s (42 atoms, 24 k-points) to 1.7 min (70 atoms, 48 k-points) on 16 vCPUs, summing to 21 min.", "r²SCAN single point, 60 runs: from 38 s (42 atoms, 24 k-points) to 5.7 min (56 atoms, 18 k-points) on 4 vCPUs, summing to 2.1 h.", "r²SCAN DFPT permittivity and Born charges with their ground state (14 atoms, 168 k-points, further k-points of its own for the field's response): 3.0 min on 16 vCPUs (AMD EPYC).", "phono3py and FourPhonon, phonon Boltzmann transport with three-phonon scattering and randomly sampled four-phonon processes, after a fit of force constants to given forces (14 atoms, 567 three-phonon q-points): 6.0 min on 16 vCPUs (AMD EPYC).", "Together these used 16 vCPU-hours and 41 s of an H100."]}}